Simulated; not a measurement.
{"formula": "Er2CdS4", "space_group": "Fd-3m", "property": "relaxed structure and ground state", "method": {"name": "r²SCAN", "program": "VASP 6.6.1", "in_general": "The crystal is relaxed with density functional theory in VASP, a plane-wave PAW code, using r²SCAN, a meta-GGA functional, with spin. DFT starts from a learned potential's guess (PET-MAD or PET-OMat) where that lies near the starting structure, and from the starting structure too where the guess goes far. A few collinear magnetic orders are tried wherever a moment survives, and the relaxation keeps the starting symmetry unless such an order lowers it. All this is at 0 K, for perfectly ordered crystals, without zero-point energy, spin–orbit coupling, a Hubbard U or long-range dispersion forces. VASP gives the energies, forces and stresses, and our own optimiser moves the atoms and the cell, with the stress corrected for the finite cutoff.", "caveats": ["Holding 4f in the core leaves false steps in formation energy. Beyond La's own error against measurement, our sesquioxides in plain r²SCAN are bound too weakly by 0.4 eV for each Pr, 0.2 for Nd and 0.1 for Sm, Gd or Lu, and too strongly by 0.1 for Tb to Er and 0.25 for Tm.", "The steps are smaller in halides and alloys. The energy above competing phases mostly cancels these steps. A frozen 4f shell overstates the lanthanides' contraction. In our r²SCAN tests against measured cells, insulators' volumes were typically 2% too large with Pr or Nd and 1 to 2% too small with Dy to Tm, against 0.5% too large with Y, La or Lu.", "Our PAW files hold the 4f electrons of Er in the core, as those of a trivalent ion, so its 4f moments and levels are left out unless a method treats that shell by name."]}, "notes": ["Er is calculated as trivalent, with its 4f electrons held in the core, so their moment and levels are left out.", "Holding 4f in the core leaves false steps in formation energy. Beyond La's own error against measurement, our sesquioxides in plain r²SCAN are bound too weakly by 0.4 eV for each Pr, 0.2 for Nd and 0.1 for Sm, Gd or Lu, and too strongly by 0.1 for Tb to Er and 0.25 for Tm. The steps are smaller in halides and alloys. The energy above competing phases mostly cancels these steps. A frozen 4f shell overstates the lanthanides' contraction. In our r²SCAN tests against measured cells, insulators' volumes were typically 2% too large with Pr or Nd and 1 to 2% too small with Dy to Tm, against 0.5% too large with Y, La or Lu."], "structure": {"origin_choice": 2, "cell": {"a": 11.148}, "sites": [["Er", "16c", 0, 0, 0], ["Cd", "8b", 0.375, 0.375, 0.375], ["S", "32e", 0.2425, 0.2425, 0.2425]], "relaxed_in": "r²SCAN", "starting_structure": "a measured one from the Crystallography Open Database", "before_relaxation": {"space_group": "Fd-3m", "origin_choice": 2, "cell": {"a": 11.1}, "sites": [["Er", "16c", 0, 0, 0], ["Cd", "8b", 0.375, 0.375, 0.375], ["S", "32e", 0.2409, 0.2409, 0.2409]]}}, "values": {"volume_Å3_per_atom": 24.74, "density_g_per_cm3": 5.51, "band_gap_eV": 1.58, "least_direct_gap_eV": 1.58, "magnetic_order_without_4f_moments": "none"}, "measured": ["Measured at an unlisted temperature: a = 11.100 Å (Tomas et al., Materials Research Bulletin 13, 857, 1978; COD 1525393). The relaxed volume is 1.3% larger. In the measured cell, the relaxed fractional coordinates put every atom within 0.04 Å of its measured place."], "notes_on_the_results": {"notes": ["Relaxed Er₂CdS₄: space group Fd-3m, 14 atoms in the primitive cell, 24.74 Å³ per atom, 5.51 g/cm³", "Neighbours: Er has 6 S at 2.71 Å [ErS₆ octahedron, angles 86 to 94°]. Cd has 4 S at 2.56 Å [CdS₄ tetrahedron]. S has 1 Cd at 2.56 Å and 3 Er at 2.71 Å. The shortest Er–Er distance is 3.94 Å.", "Formation energy: −1.965 eV per atom, from hcp Er (space group P6_3/mmc), hcp Cd (space group P6_3/mmc) and orthorhombic S₈ (space group Fddd).", "Magnetism: no moments survive from a start with parallel spins. Er's 4f moment is left out, since its 4f electrons are held in the core.", "Band gap (r²SCAN): 1.58 eV, direct, at Γ."]}, "run_times": {"this_calculation": ["VASP, r²SCAN single point, 2 runs (14 atoms): 1.8 min (4×4×4 k-mesh) and 1.8 min (16 k-points, spin-polarised, light settings) on 4 vCPUs (AMD EPYC).", "The learned potential PET-OMat, finite-difference Hessian to precondition DFT's relaxation (14 atoms): 22 s on 4 vCPUs (AMD EPYC).", "VASP, r²SCAN relaxation (14 atoms, 16 k-points, 3 steps): 2.1 min on 4 vCPUs (AMD EPYC).", "VASP, r²SCAN single point with band energies (14 atoms, 3×3×3 k-mesh, bands at 22 k-points): 4.0 min on 4 vCPUs (AMD EPYC).", "Together these used 40 vCPU-minutes."]}}